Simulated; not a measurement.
{"formula": "TlHgMn2Cl8", "space_group": "P-1", "property": "relaxed structure and formation energy", "method": {"name": "r²SCAN+U+rVV10 (U = 1.7 eV on Mn)", "program": "our DFT code", "known_error": "On oxides and halides with a U in our tests, it missed measured formation enthalpies by 0.03 eV per atom and volumes by 2% on average. Its competing phases and elements may have used any of our builds. Put on one zero, their energies agreed within 0.13 meV per atom in nine of ten, but about one magnetic run in fifty ended in another state."}, "notes": ["A learned potential took the relaxation's first steps, and DFT finished it. No distortion of lower symmetry was looked for, except any that an order of spins or orbitals brings, so the crystal may be unstable against one.", "The values with spin–orbit coupling rest on a further run, with no atom moved and the spins started along c. All the others leave it out. In our tests on six compounds, our DFT code and VASP differed by 0.01 eV per atom on average in the coupling's effect on the formation energy.", "The hull is built from a list of measured and predicted phases of these elements, in the same method. Most of those were relaxed by a learned potential and then loosely by DFT, which in a few left the potential's cell as it was.", "The energies of the metals with a U, and of O₂, F₂ and Cl₂, each have a shift that is fitted to measured formation enthalpies.", "A label such as Cl1 counts that element's sites, in the structure's order.", "Our list of phases has no other structure of this formula, so none was compared.", "In our tests on five chlorides and bromides, the gap in r²SCAN with a U was up to 1.5 eV too narrow.", "r²SCAN+U+rVV10 can choose the wrong magnetic order, or give one to a crystal that really has none."], "caution": "Some of these results are doubtful; see the notes after them.", "values": {"formation_energy_eV_per_atom": -1.136, "energy_above_hull_meV_per_atom": 120, "band_gap_eV": 0.1, "gap_is_direct": false, "least_direct_gap_eV": 0.19, "density_g_per_cm3": 4.37, "volume_Å3_per_atom": 25.26, "magnetic_order": "ferromagnetic", "kind_of_order_is_decided_in_this_method": false, "net_moment_μB_per_formula_unit": 9.0, "formation_energy_with_spin_orbit_eV_per_atom": -1.117, "band_gap_with_spin_orbit_eV": 0.09, "dimensions_of_bonding": 3, "is_polar": false, "nearest_neighbours_Å": {"Mn–Cl": 2.33, "Hg–Cl": 2.57, "Tl–Cl": 3.24}, "neighbours": {"Tl": "12 Cl at 3.24 to 3.80 Å and 2 Mn at 3.45 Å [distorted TlCl₁₂ cuboctahedron]", "Hg": "6 Cl (2 at 2.57, 2 at 2.69 and 2 at 2.74 Å) [HgCl₆ octahedron]", "Mn": "5 Cl (2 at 2.33, 1 at 2.39 and 2 at 2.45 Å) and 1 Tl at 3.45 Å [MnCl₅ square pyramid]", "Cl1, Cl3 and Cl4": "1 Mn at 2.33 to 2.39 Å, 1 Hg at 2.57 to 2.74 Å (Mn–Cl–Hg 119 to 133°) and 1 Tl at 3.24 to 3.60 Å", "Cl2": "2 Mn at 2.45 Å (100° apart) and 3 Tl (1 at 3.65, 1 at 3.66 and 1 at 3.80 Å)"}, "shortest_distances_of_other_pairs_Å": {"Mn–Mn": 3.76}, "lowest_mixture_of_other_formulas": [{"formula": "MnCl2", "space_group": "R-3m", "share_of_atoms": 0.425, "formation_energy_eV_per_atom": -1.635, "structure_is_from": "the Materials Project"}, {"formula": "TlHg5Cl11", "space_group": "C2/m", "share_of_atoms": 0.283, "formation_energy_eV_per_atom": -0.827, "structure_is_from": "the Materials Project"}, {"formula": "TlCl3", "space_group": "C2/m", "share_of_atoms": 0.167, "formation_energy_eV_per_atom": -0.855, "structure_is_from": "the Materials Project"}, {"formula": "TlMnCl3", "space_group": "Pnma", "share_of_atoms": 0.125, "formation_energy_eV_per_atom": -1.48, "structure_is_from": "the Materials Project"}], "energy_above_that_mixture_meV_per_atom": 120}, "structure": {"cell": {"a": 6.22, "b": 6.221, "c": 9.278, "alpha": 68.14, "beta": 77.07, "gamma": 65.95}, "sites": [["Tl", "1a", 0, 0, 0], ["Hg", "1b", 0, 0, 0.5], ["Mn", "2i", 0.403, 0.4588, 0.2125], ["Cl", "2i", 0.0319, 0.4405, 0.3199], ["Cl", "2i", 0.3386, 0.3644, 0.9951], ["Cl", "2i", 0.3531, 0.7713, 0.3112], ["Cl", "2i", 0.3021, 0.9345, 0.6762]], "relaxed_in": "r²SCAN+U+rVV10 (U = 1.7 eV on Mn)", "before_relaxation": {"source": "a calculated one from the Alexandria database", "space_group": "P-1", "cell": {"a": 6.501, "b": 6.553, "c": 9.243, "alpha": 73.76, "beta": 76.96, "gamma": 72.47}, "sites": [["Tl", "1a", 0, 0, 0], ["Hg", "1b", 0, 0, 0.5], ["Mn", "2i", 0.4271, 0.4311, 0.2072], ["Cl", "2i", 0.0941, 0.3454, 0.3572], ["Cl", "2i", 0.283, 0.4485, 0.9759], ["Cl", "2i", 0.2962, 0.7731, 0.266], ["Cl", "2i", 0.3432, 0.8988, 0.6951]]}}, "notes_on_the_results": {"notes": ["The crystal's relaxation moved far from the starting structure.", "Through its 12 Cl, Tl shares faces with 4 Mn, edges with 6 Tl and 2 Hg, and corners with 2 Hg and 4 Mn. Through its 6 Cl, Hg shares edges with 2 Tl, and corners with 2 Tl and 6 Mn. Through its 5 Cl, Mn shares faces with 2 Tl, an edge with 1 Mn, and corners with 2 Tl and 3 Hg.", "The crystal's strongest bonds, judged by their lengths, formed layers before its relaxation, and now form a three-dimensional network. A bond that joins them, Hg–Cl, has shortened from 2.99 to 2.57 Å.", "The formation energy is relative to hcp Tl, solid Hg, Mn's fitted energy and Cl₂'s fitted energy.", "The magnetic order is undecided, since the lowest states are too close to rank with confidence.", "The gap depends on the order: in r²SCAN+U+rVV10 and on the same k-points, another state, with opposed spins and no net moment, has a gap that is 0.09 eV wider.", "Occupations of the d shells' natural orbitals, out of 1 for each spin, with U = 1.7 eV on Mn: Mn, majority 1.00 × 3, 0.99, 0.84 and minority 0.16, 0.09, 0.06, 0.05, 0.04.", "The electrons with a U may settle in several states, and this is the lowest that a search found in this cell.", "The band gap is indirect, from the zone-boundary point k = (0, 0, 0.5) to a point near k = (0.33, 0.16, −0.23). Both edges of the gap belong to the majority spin. The least direct gap within one spin lies at the zone-boundary point k = (0.5, 0, 0). Here k is in the reciprocal axes of the conventional cell.", "Spin–orbit coupling changes the gap by at most a third, and on average narrows the direct gaps by under a third of the least one, so the bands are taken not to be inverted by it."]}, "run_times": {"relaxation_and_ground_state": ["The learned potential PET-OMat, first guess at the structure, which DFT may not use (12 atoms): 10 s on 4 vCPUs (AMD EPYC).", "Our DFT code, r²SCAN+U+rVV10 single point, 31 runs (spin-polarised): from 4 s (12 atoms, 40 k-points, light settings) to 62 s (48 atoms, 12 k-points, light settings) on 16 vCPUs, summing to 7.6 min.", "Our DFT code, r²SCAN+U+rVV10 single point, 2 runs (12 atoms, 18 k-points, spin-polarised, light settings): 11 to 15 s each on 4 vCPUs (Intel Xeon).", "Our DFT code, r²SCAN+U+rVV10 search for the lowest filling of the orbitals, 2 runs (12 atoms, 12 k-points, spin-polarised, light settings): 24 to 38 s each on 4 vCPUs (Intel Xeon).", "Our DFT code, r²SCAN+U+rVV10 relaxation, 5 runs (spin-polarised): from 13 s (12 atoms, 140 k-points, 2 steps) to 57 s (24 atoms, 72 k-points, 2 steps) on 16 vCPUs, summing to 2.7 min.", "Our DFT code, r²SCAN+U+rVV10 single point with band energies, 4 runs (12 atoms, spin-polarised): from 14 s (144 k-points, bands at 15 k-points) to 85 s (144 k-points, bands at 75 k-points) on 16 vCPUs, summing to 2.3 min.", "Our DFT code, r²SCAN+U+rVV10+SOC single point with band energies, 2 runs (12 atoms, 48 k-points): 42 s (bands at 19 k-points) and 48 s (with a search for the band edges over many further k-points) on 16 vCPUs (Intel Xeon).", "Together these used 3.9 vCPU-hours."]}}